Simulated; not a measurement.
{"formula": "Sr2(VO)3(SeO3)5", "space_group": "Pnma", "property": "the band gap in LAK, TASK, mTASK or HLE17, semilocal stand-ins for a hybrid", "method": {"name": "a meta-GGA made for gaps, starting from the crystal as relaxed in r²SCAN+U (U = 1 eV on V)", "program": "VASP 6.6.1", "settings": {"functional": "LAK"}, "run_in": "LAK", "in_general": "Each meta-GGA is self-consistent on the ground state's structure and magnetic order, without spin–orbit coupling. Against measured gaps, our mean signed errors for s–p semiconductors and for insulators over 4.5 eV were: TASK +0.1 and −0.5 eV, mTASK +0.4 and +0.5, LAK −0.2 and −2.4, HLE17 −0.3 and −1.7, and r²SCAN −0.6 and −2.5. All were low for oxides with empty d shells, and TASK averaged −0.7 in oxides and fluorides. VASP gives the levels, and our own scripts find the band edges. Any check in GPAW calls Libxc through a wrapper of our own for LAK and HLE17, and makes some of its PAW files afresh."}, "values": {"band_gap_in_LAK_in_eV": 2.09, "excess_of_the_least_direct_gap_over_the_band_gap_in_LAK_in_eV": 0}, "structure": {"cell": {"a": 16.825, "b": 10.676, "c": 9.076}, "sites": [["Sr", "4c", 0.1906, 0.25, 0.1056], ["Sr", "4c", 0.2811, 0.25, 0.6421], ["V", "4c", 0.4781, 0.25, 0.5213], ["V", "8d", 0.1591, 0.5072, 0.4666], ["Se", "4c", 0.0615, 0.25, 0.5993], ["Se", "8d", 0.0476, 0.0193, 0.1816], ["Se", "8d", 0.1844, 0.5205, 0.8189], ["O", "4c", 0.0418, 0.25, 0.7785], ["O", "4c", 0.432, 0.25, 0.366], ["O", "8d", 0.0598, 0.1151, 0.0296], ["O", "8d", 0.086, 0.6028, 0.4551], ["O", "8d", 0.0913, 0.6151, 0.1174], ["O", "8d", 0.1231, 0.0855, 0.2795], ["O", "8d", 0.1311, 0.13, 0.5996], ["O", "8d", 0.2164, 0.5667, 0.646], ["O", "8d", 0.2395, 0.62, 0.9191], ["O", "8d", 0.248, 0.1052, 0.8581]], "relaxed_in": "r²SCAN+U (U = 1 eV on V)", "starting_structure": "a measured one from the Crystallography Open Database"}, "notes_on_the_results": {"notes": ["Band gap in LAK, by VASP, on the structure and in the magnetic order that r²SCAN+U gave: 2.09 eV, direct, at the zone-boundary point k = (0, 0.5, 0). It has no U, but was started by a run in r²SCAN with one, in the ground state's filling of the d orbitals, and kept that filling. Here k is in the reciprocal axes of the conventional cell.", "Band gap in r²SCAN+U itself, by our DFT code in the ground state: 2.42 eV, direct, at Γ.", "Moments within atomic spheres in LAK: V 0.72 μB (r²SCAN+U has 0.72)."]}, "run_times": {"this_calculation": ["VASP, LAK ground state and band-edge search, including its r²SCAN+U start (112 atoms, 8 k-points, spin-polarised): 15 h on 60 vCPUs (AMD EPYC)."]}}